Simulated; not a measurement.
{"formula": "Ti2GaN", "space_group": "P6_3/mmc", "property": "surface energy and work function", "of": {"face": "(1 0 -1 1)", "terminations": ["N, with Ga at 0.21 Å beneath it as cut", "Ga, with Ti at 0.43 Å beneath it as cut"]}, "method": {"name": "r²SCAN on a slab", "program": "dft", "known_error": "In our r²SCAN tests, work functions were 0.2 eV too low on average and up to 0.7 (37 faces of 16 crystals), and five elements' mean surface energies within 21% of measurement; compounds' are untested."}, "notes": ["The surface stress is rough: in our test on one face of a metal, it went from 0.8 to 1.9 N/m with the mesh and the thickness.", "The cut breaks 27.2 Ti–Ti (2.88 to 3.00 Å), 12.3 Ti–N (2.08 Å), 9.9 Ga–Ga (3.00 Å) and 9.9 Ti–Ga (2.77 Å) bonds per nm², for the two new faces together.", "The slab's two sides differ, so its energy and stress are their means, and any pair of numbers is in the order of the terminations.", "The slab is bare and stoichiometric. A learned potential (PET-OMat) chose its cut and starting positions, from which r²SCAN relaxed it, with its middle held. A reconstruction may have been missed, and no other thickness was tried."], "structure": {"cell": {"a": 2.997, "c": 13.263}, "sites": [["Ti", "4f", "1/3", "2/3", 0.5869], ["Ga", "2c", "1/3", "2/3", 0.25], ["N", "2a", 0, 0, 0]], "relaxed_in": "r²SCAN", "starting_structure": "a calculated one from the Materials Project", "slab": {"atoms": 40, "thickness_A": 12.7, "surface_cell": {"a": 3.0, "b": 13.6, "gamma": 83.7}}}, "values": {"mean_surface_energy_J_per_m2": 2.02, "work_function_eV": [4.34, 3.9], "mean_tensile_surface_stress_averaged_over_directions_N_per_m": 1.2, "outer_atoms_move_out_from_slab_middle_A": [{"N": -0.24}, {"Ga": -0.17}]}, "ground_state": {"method": "r²SCAN", "program": "dft", "energy_above_hull_meV_per_atom": 0, "magnetic_order": "none"}, "notes_on_the_results": {"notes": ["Another cut of this face gives 1.97 J/m²."]}, "run_times": {"this_property": ["The learned potential PET-OMat, first guess at the structure, which DFT may not use (8 atoms): 14 s on 4 vCPUs (Intel Xeon).", "The learned potential PET-OMat, screening and relaxations of candidate slabs, 3 runs (at most 112 atoms): from 30 s (1 face) to 4.3 min (13 faces) on 16 vCPUs (AMD EPYC), summing to 5.5 min.", "r²SCAN relaxation in a fixed cell, 4 runs (cell with vacuum): from 3.8 min (32 atoms, 39 k-points, 5 steps) to 27 min (80 atoms, 21 k-points, 7 steps) on 16 vCPUs, summing to 48 min.", "r²SCAN relaxation in a fixed cell (8 atoms, 169 k-points, cell with vacuum, 4 steps): 32 s on 4 vCPUs (AMD EPYC).", "r²SCAN single point, 6 runs: from 69 s (16 atoms, 1,250 k-points) to 6.6 min (80 atoms, 40 k-points, cell with vacuum) on 16 vCPUs, summing to 17 min.", "r²SCAN single point, 4 runs (8 atoms): from 12 s (1,805 k-points) to 3.4 min (1,976 k-points) on 4 vCPUs, summing to 4.9 min.", "Together these used 19 vCPU-hours.", "These runs were for 5 cuts of its faces together."]}}